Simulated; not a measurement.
{"formula": "Cr2B", "space_group": "Fddd", "property": "vacancy", "of": {"defect": "B vacancy", "charge": 0}, "method": {"name": "r²SCAN supercell, relaxed in a fixed cell", "program": "dft", "known_error": "In 25 pure metals the vacancy's energy was 0.3 eV from the measured one on average and up to 1.1 eV off; no alloy or metallic compound was checked, and of magnetic compounds only two oxides, whose O vacancies were 0.3 and 0.9 eV too high."}, "notes": ["It is in an antiferromagnetic supercell of 96 atoms that repeats every 9.7 Å.", "In the compound the chemical potential of B is at most its element's, and wherever it is lower, the vacancy costs less by as much.", "The remaining notes are on the crystal's structure and ground state.", "r²SCAN puts the magnetic metals Cr, Fe and Co too low in energy beside many of their compounds, so one that has been made can seem unstable, most of all where that element is among its competing phases.", "r²SCAN can give a metal moments that are too large, or that the real one lacks, and can choose the wrong order."], "caution": "The crystal's structure or ground state is in some doubt; see the notes after the results.", "structure": {"origin_choice": 2, "cell": {"a": 4.228, "b": 7.338, "c": 14.582}, "sites": [["Cr", "16f", 0.125, 0.2908, 0.125], ["Cr", "16g", 0.125, 0.125, 0.5412], ["B", "16g", 0.125, 0.125, 0.2505]], "relaxed_in": "r²SCAN", "starting_structure": "a calculated one from the Materials Project"}, "values": {"formation_energy_with_its_atom_put_in_its_element_eV": 2.69, "the_same_with_no_atom_moved_eV": 2.78, "element_as": "α-rhombohedral B (space group R-3m)", "change_of_net_moment_muB": 0.3}, "ground_state": {"method": "r²SCAN", "program": "dft", "energy_above_hull_meV_per_atom": 58, "magnetic_order": "antiferromagnetic"}, "notes_on_the_results": {"notes": ["Relaxing moves the nearest atoms: 2 B by 0.07 Å outwards on average; 8 Cr by 0.03 Å inwards on average.", "A learned potential (PET-OMat) gave DFT its first guess, and found no other low minimum by pushing the atoms around this vacancy.", "The remaining notes are on the crystal's structure and ground state.", "In its magnetic order, a distortion shifts atoms by up to 0.02 Å, which is averaged out in the structure that is given."]}, "run_times": {"this_property": ["The learned potential PET-OMat, relaxations of a supercell with a vacancy (95 atoms, 1 defect position): 36 s on 16 vCPUs (AMD EPYC).", "r²SCAN relaxation in a fixed cell, 2 runs (24 k-points, spin-polarised, 5 steps): 8.9 min (95 atoms) and 11 min (96 atoms) on 16 vCPUs (AMD EPYC).", "r²SCAN single point, 3 runs (spin-polarised): from 19 s (12 atoms, 192 k-points) to 14 min (95 atoms, 24 k-points) on 16 vCPUs (AMD EPYC), summing to 16 min.", "r²SCAN single point (95 atoms, 160 k-points, spin-polarised): 17 min on 32 vCPUs (AMD EPYC).", "Together these used 19 vCPU-hours.", "Its runs, timed or not, include those on the perfect crystal, but not any shared ones behind its element's energy."]}}